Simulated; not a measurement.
{"formula": "AcAgOSe", "space_group": "P4/nmm", "property": "band gap", "method": {"name": "HSE06, without phonons or spin–orbit coupling, but for the values that name the coupling", "program": "dft", "known_error": "In our tests on 80 compounds of Cu or Ag, HSE06 missed the measured gap by 0.35 eV on average, and was usually too narrow."}, "notes": ["The change that spin–orbit coupling makes to the gap is from HSE06 made self-consistent with it."], "structure": {"origin_choice": 2, "cell": {"a": 4.242, "c": 9.51}, "sites": [["Ag", "2a", 0.75, 0.25, 0], ["Ac", "2c", 0.25, 0.25, 0.3657], ["O", "2b", 0.75, 0.25, 0.5], ["Se", "2c", 0.25, 0.25, 0.8123]], "relaxed_in": "r²SCAN", "starting_structure": "a calculated one from the Alexandria database"}, "values": {"band_gap_eV": 1.95, "gap_type": "direct", "valence_top_at": "Γ", "conduction_bottom_at": "Γ", "least_direct_gap_eV": 1.95, "band_gap_with_spin_orbit_eV": 1.79, "least_direct_gap_with_spin_orbit_eV": 1.79}, "ground_state": {"method": "r²SCAN", "program": "dft", "energy_above_hull_meV_per_atom": 0, "band_gap_eV": 1.47, "band_gap_with_spin_orbit_eV": 1.35, "magnetic_order": "none"}, "run_times": {"this_property": ["HSE06 single point with band energies (8 atoms, 147 k-points, bands at 1 k-point): 30 s on 32 vCPUs (Intel Xeon).", "HSE06 single point (8 atoms, 32 k-points): 11 s on 16 vCPUs (AMD EPYC).", "HSE06+SOC single point (8 atoms, 32 k-points): 2.4 min on 32 vCPUs (AMD EPYC).", "Together these used 96 vCPU-minutes."]}}